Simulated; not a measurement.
{"material": "amorphous Ta₀.₇Ti₀.₃O₂.₃₅ on monolayer MoS₂", "family": "amorphous insulators on monolayer channels", "design": {"channel": "MoS2", "host": "Ta", "guest": "Ti", "share": 0.3, "nitrogen": 0}, "what": "one periodic stack of amorphous Ta₀.₇Ti₀.₃O₂.₃₅ and monolayer MoS₂, with two interfaces", "formula": "Mo12Ta24Ti10H8O84S24", "method": "A stack is periodic, with one perfect trigonal prismatic sheet of 12 formula units between the two faces of a film of the insulator. The film was melted and quenched alone by the learned potential PET-MAD, with every mass set to 25 u, and four hydrogens on each face, which extra anions balance (two H₂O in an oxide). Restraints kept it within 21 Å, the anions apart, and each hydrogen on an anion near its face. That potential, with D3's dispersion, laid the sheet on the film and set the stack's height. Then r²SCAN+rVV10 relaxed its atoms for up to about eight steps at Γ, and r²SCAN at one other k-point lined up the sheet and the film's middle by the potentials at their atoms. The insulator's edges are medians over 6 cells of the glass alone, which PET-MAD quenched and r²SCAN relaxed. They are from PBE0 with 1/ε∞ of exact exchange, in one snapshot of PET-MAD's zero-point and 300 K vibrations. The sheet is cut from the 2H crystal, as r²SCAN+rVV10 relaxes that. Its edges are the free sheet's in HSE06, each moved as spin–orbit coupling moves r²SCAN's. The code is our DFT code, but for the crystal, the spin–orbit shifts and the glass's ε∞, which are VASP's.", "check_against_measurements": {"summary": "This method failed its check, against 20 barriers for holes by photoemission on MoS₂ and WS₂ of one or more layers. A change of insulator was 1.31 eV off (root mean square), where 0.5 was allowed and predicting no change gives 1.28. The values were 1.0 eV off, and the worst, one each of TiO₂ and ZnO, 2.5 eV. Three changes of channel on silica were 0.95 eV off, against 0.57. Six conduction edges by internal photoemission were from 0.4 eV too low to 1.4 eV too high. These figures are from before hydrogen was tethered to the anions in the melt. The channel's gap, which the barrier for electrons subtracts, is unchecked, as are the density, the permittivity and the bonds.", "properties": {}}, "caveats": ["The barriers rest on the dipoles of the film's faces, which the potential and the assumed amount of hydrogen set, and the standard errors leave that out. The potential feels no long-range field, and nothing keeps a film unpolarised. So a stack's barriers are for the film's middle, between faces whose own can differ by 2 eV. An insulator that is grown on a sheet may meet it quite differently, and its screening of the sheet's gap isn't included.", "A stack has a gap if r²SCAN gives it over 0.3 eV at its one k-point. The others are averaged in, and the mean is unsound if they are the majority.", "By our own rule, a cell is partly crystallised if its cations' strongest Bragg peak is over half a perfect crystal's. Glassy ones have 0.15 to 0.4 of it, and some lie between.", "The hybrid's gaps of these glasses can miss those of real films by about 2 eV either way. Silica's is 9.9 eV against a measured 8.9 (Afanas'ev and Stesmans, 2000).", "The quick quench leaves defects in some films, such as molecules of water, or silicon with under four anions."], "this_stack": {"electron_barrier_ev": 1.046, "hole_barrier_ev": 2.065, "r2scan_gap_at_one_k_point_ev": 2.132}, "mean_of_all_stacks": {"electron_barrier_ev": 0.908, "hole_barrier_ev": 2.202, "percent_with_a_gap": 100.0}, "partly_crystallised": false, "strongest_bragg_peak_of_the_cations": 0.235, "closest_pair_across_without_hydrogen": {"atoms": "S–O", "angstrom": 2.77}, "hydrogens_on_no_anion": 0, "quench_ps": 14.7, "structure_from_learned_potential": {"lattice_angstrom": [[11.0, 0.0, 0.0], [-5.5, 9.526, 0.0], [0.0, 0.0, 26.749]], "sites_fractional": [["Mo", 0.1686, 0.6656, 0.0602], ["S", 0.8358, 0.3319, 0.0026], ["S", 0.8341, 0.3332, 0.1185], ["Mo", 0.3357, 0.9983, 0.0597], ["S", 0.0017, 0.6641, 0.002], ["S", 0.0014, 0.6653, 0.118], ["Mo", 0.1694, 0.1671, 0.0607], ["S", 0.834, 0.8328, 0.0023], ["S", 0.8355, 0.8318, 0.1188], ["Mo", 0.3362, 0.5006, 0.0602], ["S", 0.0034, 0.1677, 0.0037], ["S", 0.0032, 0.1667, 0.1196], ["Mo", 0.5018, 0.8325, 0.0606], ["S", 0.1686, 0.4987, 0.0024], ["S", 0.1703, 0.5012, 0.1187], ["Mo", 0.5024, 0.3337, 0.0601], ["S", 0.1678, 0.9992, 0.0019], ["S", 0.1667, 0.9952, 0.1165], ["Mo", 0.6688, 0.6664, 0.0605], ["S", 0.3355, 0.3335, 0.0021], ["S", 0.3369, 0.3351, 0.1183], ["Mo", 0.8355, 0.9991, 0.0611], ["S", 0.5029, 0.6671, 0.0024], ["S", 0.5022, 0.6665, 0.1186], ["Mo", 0.6683, 0.1655, 0.0605], ["S", 0.3358, 0.8319, 0.002], ["S", 0.3347, 0.8327, 0.1183], ["Mo", 0.835, 0.499, 0.0601], ["S", 0.5026, 0.1665, 0.002], ["S", 0.5008, 0.1659, 0.1182], ["Mo", 0.9994, 0.8298, 0.0595], ["S", 0.6692, 0.5005, 0.0021], ["S", 0.669, 0.4999, 0.1184], ["Mo", 0.0028, 0.3334, 0.0613], ["S", 0.669, 0.999, 0.0029], ["S", 0.6679, 0.9994, 0.1191], ["Ta", 0.8835, 0.6362, 0.5808], ["Ta", 0.9745, 0.7771, 0.2997], ["Ti", 0.9029, 0.2591, 0.3933], ["O", 0.4776, 0.203, 0.5415], ["O", 0.8763, 0.4088, 0.4113], ["O", 0.1452, 0.2731, 0.2762], ["O", 0.2493, 0.8516, 0.7138], ["O", 0.2836, 0.7025, 0.6338], ["O", 0.8305, 0.9793, 0.7336], ["O", 0.5558, 0.8273, 0.4485], ["O", 0.0885, 0.6553, 0.5621], ["O", 0.1334, 0.1693, 0.7554], ["O", 0.0826, 0.9331, 0.6712], ["O", 0.5551, 0.6139, 0.7681], ["O", 0.9211, 0.8873, 0.349], ["Ta", 0.8974, 0.4681, 0.2749], ["Ta", 0.7918, 0.9122, 0.3078], ["O", 0.7142, 0.5711, 0.6314], ["O", 0.2092, 0.1604, 0.5762], ["O", 0.3426, 0.0033, 0.622], ["O", 0.0622, 0.2979, 0.4208], ["O", 0.2922, 0.0945, 0.4164], ["O", 0.0012, 0.3065, 0.753], ["O", 0.8655, 0.6093, 0.438], ["O", 0.8656, 0.0284, 0.9183], ["Ti", 0.2049, 0.1042, 0.6411], ["Ta", 0.9828, 0.1567, 0.7127], ["Ta", 0.9925, 0.4699, 0.7842], ["O", 0.3382, 0.8236, 0.5347], ["O", 0.9956, 0.9467, 0.447], ["O", 0.6104, 0.9007, 0.2704], ["O", 0.2535, 0.0108, 0.5077], ["O", 0.6182, 0.0635, 0.7413], ["Ta", 0.5255, 0.1179, 0.5921], ["Ta", 0.6012, 0.6667, 0.6029], ["O", 0.7726, 0.129, 0.436], ["O", 0.8752, 0.0416, 0.2497], ["O", 0.154, 0.5625, 0.3978], ["Ti", 0.2003, 0.325, 0.7939], ["O", 0.9463, 0.3576, 0.232], ["Ti", 0.3704, 0.8621, 0.6658], ["Ta", 0.257, 0.6415, 0.5628], ["O", 0.9041, 0.5795, 0.3373], ["Ti", 0.8615, 0.8437, 0.4953], ["O", 0.045, 0.585, 0.7309], ["O", 0.6363, 0.8019, 0.3516], ["O", 0.0872, 0.2136, 0.8493], ["O", 0.779, 0.1125, 0.8299], ["O", 0.8295, 0.1428, 0.6685], ["O", 0.152, 0.1182, 0.346], ["O", 0.6364, 0.5546, 0.3803], ["O", 0.602, 0.4205, 0.7263], ["Ta", 0.2385, 0.147, 0.2824], ["O", 0.7961, 0.3469, 0.7877], ["O", 0.9995, 0.6528, 0.2509], ["O", 0.6266, 0.066, 0.5462], ["O", 0.971, 0.6565, 0.6469], ["O", 0.2128, 0.4421, 0.5824], ["O", 0.8691, 0.1076, 0.3383], ["Ta", 0.9065, 0.0567, 0.855], ["Ti", 0.1724, 0.8262, 0.5161], ["Ta", 0.0535, 0.7658, 0.7029], ["O", 0.4365, 0.3279, 0.2801], ["O", 0.3769, 0.0934, 0.3006], ["Ta", 0.6825, 0.9674, 0.6887], ["O", 0.8073, 0.4754, 0.5511], ["Ti", 0.5574, 0.4561, 0.7906], ["O", 0.4904, 0.5547, 0.6662], ["Ta", 0.2993, 0.3495, 0.5569], ["O", 0.6157, 0.2777, 0.6332], ["Ta", 0.4172, 0.1432, 0.4712], ["O", 0.3958, 0.5511, 0.4119], ["O", 0.2148, 0.5551, 0.4958], ["O", 0.8747, 0.8799, 0.8312], ["O", 0.2752, 0.4784, 0.7443], ["Ta", 0.6492, 0.1563, 0.8003], ["O", 0.8089, 0.7667, 0.2715], ["O", 0.7105, 0.714, 0.4607], ["O", 0.6501, 0.1414, 0.2729], ["O", 0.14, 0.7604, 0.4534], ["O", 0.483, 0.4448, 0.5844], ["O", 0.1449, 0.4714, 0.8266], ["Ta", 0.0319, 0.631, 0.4034], ["O", 0.4795, 0.8023, 0.7095], ["Ta", 0.5679, 0.2375, 0.2951], ["O", 0.2411, 0.1551, 0.2111], ["O", 0.5087, 0.0345, 0.8479], ["O", 0.098, 0.8128, 0.3626], ["O", 0.5676, 0.3395, 0.4542], ["O", 0.9888, 0.802, 0.5335], ["O", 0.1083, 0.9423, 0.2706], ["Ta", 0.9616, 0.2255, 0.2762], ["Ta", 0.5822, 0.6891, 0.4102], ["Ta", 0.8905, 0.7138, 0.8291], ["O", 0.9478, 0.7571, 0.7599], ["O", 0.7088, 0.5622, 0.8333], ["Ta", 0.5549, 0.4019, 0.6593], ["O", 0.98, 0.7779, 0.8931], ["O", 0.0926, 0.1788, 0.6569], ["O", 0.685, 0.8304, 0.6442], ["O", 0.2895, 0.3586, 0.4886], ["Ti", 0.4365, 0.6149, 0.7226], ["O", 0.9382, 0.3561, 0.324], ["O", 0.6405, 0.2981, 0.358], ["O", 0.465, 0.6817, 0.5676], ["Ti", 0.1112, 0.9835, 0.3942], ["Ta", 0.7075, 0.4485, 0.4095], ["Ta", 0.6534, 0.9993, 0.4828], ["O", 0.7929, 0.9599, 0.5093], ["O", 0.5575, 0.9922, 0.6416], ["O", 0.535, 0.2552, 0.8076], ["O", 0.7125, 0.4098, 0.2595], ["O", 0.3662, 0.2491, 0.6657], ["O", 0.3765, 0.3692, 0.8134], ["O", 0.9818, 0.5982, 0.8292], ["Ti", 0.2221, 0.4645, 0.4427], ["O", 0.7528, 0.7173, 0.558], ["O", 0.5062, 0.047, 0.4579], ["H", 0.1759, 0.0789, 0.1902], ["H", 0.4609, 0.4167, 0.2652], ["H", 0.623, 0.0012, 0.2664], ["H", 0.5266, 0.847, 0.29], ["H", 0.5167, 0.9674, 0.8685], ["H", 0.1375, 0.4705, 0.8624], ["H", 0.447, 0.2007, 0.825], ["H", 0.0218, 0.7289, 0.9087]]}, "structure_after_r2scan": {"lattice_angstrom": [[11.0, 0.0, 0.0], [-5.5, 9.526, 0.0], [0.0, 0.0, 26.749]], "sites_fractional": [["Mo", 0.1716, 0.6614, 0.0616], ["S", 0.8381, 0.3267, 0.0034], ["S", 0.8366, 0.3278, 0.1201], ["Mo", 0.3383, 0.9943, 0.0612], ["S", 0.0046, 0.6597, 0.0029], ["S", 0.0038, 0.6608, 0.1195], ["Mo", 0.1719, 0.1622, 0.0619], ["S", 0.8367, 0.8288, 0.0029], ["S", 0.8384, 0.8276, 0.12], ["Mo", 0.3383, 0.495, 0.0615], ["S", 0.0063, 0.1632, 0.0044], ["S", 0.0054, 0.1618, 0.1208], ["Mo", 0.505, 0.8282, 0.062], ["S", 0.1707, 0.494, 0.0034], ["S", 0.1722, 0.4957, 0.1203], ["Mo", 0.5046, 0.3281, 0.0614], ["S", 0.171, 0.9951, 0.0028], ["S", 0.1687, 0.9904, 0.1181], ["Mo", 0.6716, 0.6617, 0.0616], ["S", 0.3379, 0.3282, 0.0031], ["S", 0.3392, 0.3296, 0.1198], ["Mo", 0.8386, 0.9952, 0.062], ["S", 0.5049, 0.6619, 0.0033], ["S", 0.505, 0.6613, 0.1201], ["Mo", 0.6708, 0.1609, 0.0618], ["S", 0.3388, 0.8278, 0.0031], ["S", 0.3379, 0.8282, 0.12], ["Mo", 0.8374, 0.4938, 0.0613], ["S", 0.505, 0.1613, 0.0031], ["S", 0.5037, 0.1611, 0.1201], ["Mo", 0.0026, 0.8263, 0.0606], ["S", 0.6712, 0.4949, 0.003], ["S", 0.6714, 0.4946, 0.1199], ["Mo", 0.0048, 0.3283, 0.0624], ["S", 0.6715, 0.9946, 0.0037], ["S", 0.6716, 0.9949, 0.1205], ["Ta", 0.8795, 0.6334, 0.5804], ["Ta", 0.9738, 0.7778, 0.3005], ["Ti", 0.9046, 0.2615, 0.3932], ["O", 0.4736, 0.2055, 0.5413], ["O", 0.8807, 0.4126, 0.4119], ["O", 0.1548, 0.2819, 0.2767], ["O", 0.2473, 0.8567, 0.7128], ["O", 0.2786, 0.7006, 0.6337], ["O", 0.8286, 0.9815, 0.7333], ["O", 0.5549, 0.8281, 0.4484], ["O", 0.0847, 0.6497, 0.5616], ["O", 0.1322, 0.1709, 0.7542], ["O", 0.0762, 0.9337, 0.67], ["O", 0.5525, 0.6167, 0.7669], ["O", 0.9194, 0.8873, 0.3502], ["Ta", 0.9019, 0.471, 0.2753], ["Ta", 0.7937, 0.9166, 0.3082], ["O", 0.7139, 0.5714, 0.6313], ["O", 0.2007, 0.1573, 0.5744], ["O", 0.3386, 0.0005, 0.6202], ["O", 0.064, 0.2982, 0.4201], ["O", 0.2907, 0.0955, 0.4163], ["O", 0.0004, 0.309, 0.7522], ["O", 0.8665, 0.6103, 0.439], ["O", 0.8618, 0.0322, 0.918], ["Ti", 0.1965, 0.1048, 0.6398], ["Ta", 0.9812, 0.1593, 0.7123], ["Ta", 0.9909, 0.4735, 0.784], ["O", 0.336, 0.8209, 0.5349], ["O", 0.9959, 0.9476, 0.4478], ["O", 0.6156, 0.9039, 0.2687], ["O", 0.2532, 0.0107, 0.507], ["O", 0.6158, 0.0633, 0.7413], ["Ta", 0.522, 0.1175, 0.5916], ["Ta", 0.6006, 0.669, 0.6029], ["O", 0.7728, 0.1295, 0.4358], ["O", 0.8835, 0.0466, 0.2508], ["O", 0.1567, 0.5654, 0.3978], ["Ti", 0.1962, 0.326, 0.7938], ["O", 0.95, 0.3595, 0.2325], ["Ti", 0.3667, 0.8621, 0.665], ["Ta", 0.253, 0.6386, 0.5629], ["O", 0.9029, 0.5806, 0.3384], ["Ti", 0.8611, 0.8448, 0.4958], ["O", 0.0449, 0.5885, 0.7306], ["O", 0.6362, 0.8056, 0.3514], ["O", 0.0844, 0.2152, 0.8489], ["O", 0.7783, 0.1158, 0.8287], ["O", 0.8268, 0.1436, 0.6681], ["O", 0.1491, 0.1204, 0.3463], ["O", 0.6405, 0.5594, 0.3796], ["O", 0.5948, 0.4196, 0.7253], ["Ta", 0.2401, 0.1489, 0.2833], ["O", 0.7946, 0.3505, 0.7866], ["O", 0.0048, 0.6564, 0.2527], ["O", 0.6241, 0.0667, 0.5458], ["O", 0.9714, 0.6583, 0.6462], ["O", 0.2142, 0.4411, 0.581], ["O", 0.8712, 0.1112, 0.3383], ["Ta", 0.9035, 0.0583, 0.8549], ["Ti", 0.1715, 0.8279, 0.517], ["Ta", 0.0508, 0.767, 0.7024], ["O", 0.441, 0.3295, 0.2758], ["O", 0.3783, 0.1011, 0.3053], ["Ta", 0.6797, 0.9691, 0.6892], ["O", 0.8033, 0.4745, 0.5495], ["Ti", 0.5528, 0.4574, 0.7899], ["O", 0.4898, 0.5557, 0.6656], ["Ta", 0.3007, 0.3477, 0.5562], ["O", 0.6128, 0.277, 0.6329], ["Ta", 0.4172, 0.1471, 0.4707], ["O", 0.3976, 0.5509, 0.4107], ["O", 0.2163, 0.5546, 0.4951], ["O", 0.8711, 0.8811, 0.8311], ["O", 0.2727, 0.4794, 0.7438], ["Ta", 0.6482, 0.1598, 0.7998], ["O", 0.8116, 0.7719, 0.2718], ["O", 0.7115, 0.7169, 0.4601], ["O", 0.643, 0.1395, 0.2706], ["O", 0.1391, 0.7595, 0.4546], ["O", 0.4845, 0.4464, 0.5839], ["O", 0.1416, 0.4723, 0.8264], ["Ta", 0.033, 0.6329, 0.4039], ["O", 0.476, 0.8035, 0.7086], ["Ta", 0.5693, 0.2413, 0.2944], ["O", 0.2367, 0.1476, 0.2124], ["O", 0.5091, 0.0419, 0.8484], ["O", 0.0981, 0.8147, 0.3638], ["O", 0.5687, 0.3419, 0.4525], ["O", 0.9886, 0.803, 0.5349], ["O", 0.1107, 0.9436, 0.2734], ["Ta", 0.9703, 0.231, 0.2763], ["Ta", 0.5836, 0.6916, 0.4093], ["Ta", 0.8862, 0.7148, 0.8287], ["O", 0.945, 0.7586, 0.7592], ["O", 0.7047, 0.5626, 0.8323], ["Ta", 0.5511, 0.4016, 0.658], ["O", 0.9712, 0.7745, 0.8934], ["O", 0.0899, 0.1841, 0.6556], ["O", 0.6831, 0.8324, 0.6442], ["O", 0.2927, 0.358, 0.488], ["Ti", 0.4333, 0.6156, 0.7216], ["O", 0.9448, 0.36, 0.3243], ["O", 0.6487, 0.3019, 0.3569], ["O", 0.4634, 0.6825, 0.5684], ["Ti", 0.1097, 0.9848, 0.3943], ["Ta", 0.7103, 0.4516, 0.4085], ["Ta", 0.652, 0.0003, 0.4825], ["O", 0.7899, 0.959, 0.5094], ["O", 0.5548, 0.9942, 0.6415], ["O", 0.533, 0.2588, 0.8066], ["O", 0.7185, 0.414, 0.2595], ["O", 0.3618, 0.2493, 0.6629], ["O", 0.3734, 0.3728, 0.8137], ["O", 0.9797, 0.6011, 0.8285], ["Ti", 0.224, 0.4669, 0.4416], ["O", 0.7512, 0.7161, 0.5575], ["O", 0.5056, 0.0505, 0.4575], ["H", 0.1732, 0.0693, 0.1917], ["H", 0.4639, 0.4085, 0.2543], ["H", 0.6242, 0.0028, 0.2645], ["H", 0.5291, 0.8466, 0.2865], ["H", 0.5178, 0.9765, 0.8698], ["H", 0.135, 0.4709, 0.8623], ["H", 0.449, 0.2044, 0.8262], ["H", 0.013, 0.7252, 0.9089]]}, "definitions": "The barrier for holes is the channel's valence edge less the insulator's, and that for electrons is the insulator's conduction edge less the channel's. By our own rule, the glass's valence edge passes over one filled level for every 20 anions, which in oxides usually puts it 0.2 to 0.7 eV under the highest, and with nitrogen can put it further. Its conduction edge passes over up to as many empty levels that are spread over fewer than ten atoms.", "run_times": ["r²SCAN and HSE06 on the channel in our DFT code, 2 runs (3 to 12 atoms): 8 to 30 s each on 16 vCPUs (AMD EPYC, Intel Xeon).", "melt, quench and vibrations of the glass with PET-MAD, 6 runs (97 atoms): 1,392 to 2,177 s each on 4 vCPUs (AMD EPYC).", "r²SCAN relaxation of the glass in our DFT code, 6 runs (97 atoms): 193 to 1,051 s each on 16 vCPUs (AMD EPYC, Intel Xeon).", "levels of the glass in our DFT code, once with HSE06 and twice with dielectric-dependent PBE0, 6 runs (97 atoms): 262 to 552 s each on 16 vCPUs (AMD EPYC, Intel Xeon).", "melt and quench of the film with PET-MAD, 16 runs (126 atoms): 960 to 2,723 s each on 4 vCPUs (AMD EPYC, Intel Xeon).", "relaxation of the sheet on the film with PET-MAD and D3, 16 runs (162 atoms): 347 to 624 s each on 4 vCPUs (AMD EPYC).", "r²SCAN+rVV10 relaxation of the stack in our DFT code, 16 runs (162 atoms): 69 to 230 s each on 16 vCPUs (AMD EPYC, Intel Xeon)."]}